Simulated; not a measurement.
{"step": "Pt(cyclo[CH2CH2CHCHCH2CHCHCH])(CH3)2* → Pt(CH3)2* + cyclo[CH2CH2CHCHCH2CHCHCH]*", "face": "Pt(111)", "about": "Part of a network of reactions for the thermal atomic layer deposition of Pt on itself. The slab was cut from the crystal at rev-vdW-DF2's lattice (a = 3.954 Å), and is 6.8 Å thick, with its lowest 50% of atoms held. In rev-vdW-DF2's tests of this slab with Cl, CO and an adatom, a finer k-mesh than the energies' moved an energy of adsorption by up to 0.02 eV (1.5%), a wider cell (where the site was the same) by 0.03 eV (1.7%), and more held layers by 0.04 eV (2.7%), where the percentages are of those energies' mean size.", "method": "Plane-wave PAW DFT in our DFT code. rev-vdW-DF2 made the structures and vibrations, from starts that learned potentials proposed, and r²SCAN+rVV10, optB88-vdW and RPBE are single points on those structures. optB88-vdW is close kin to rev-vdW-DF2, so their agreement shows little, and RPBE has no dispersion, so it binds large fragments too weakly. A star marks what is adsorbed. Each fragment is alone in its cell on a clean face, where a film that grows is crowded and rough. Energies are electronic, with no zero-point energy unless they say so. The slab is Pt100, with its lowest 50 atoms held, in a cell of 1.69 nm² by 25 Å, with a dipole correction. Its k-mesh is 2×2 shifted for structures and 2×2 shifted for energies, which are extrapolated from a Gaussian smearing of 0.2 eV. Each energy had a search for lower electronic states. rev-vdW-DF2's also tested for a magnet, and the other methods have spin only where it found one. Wavenumbers are with the slab held still, so by the reduced mass the stretch of a bond to one of its atoms is too low, by up to about half where that atom is much the lighter. Reactants and products are each at their lowest found, and apart, from runs that aren't among those timed here. Atoms count as bonded within 1.22 times the sum of their covalent radii plus 0.1 Å, and hollows of different stacking aren't told apart.", "search": "The learned potential PET-MAD began 32 scans, and refined the lowest, which it also tried at 24 other places. Another learned potential climbed from 32 copies of the lowest tops. DFT tried 3 of the lowest paths, and a lower one may exist. Moves between sites and conformers are taken to be faster than the step. One calculator jumped between all these structures, which is the likely cause of any warning on its trajectory's energy.", "known_errors": ["Against 15 barriers of small molecules on Ru, Rh, Ir and NiAl, derived from measurements (three are those of functionals that match molecular beams, one of them RPBE), the mean absolute error was 0.41 eV (46% of the mean size) in rev-vdW-DF2, 0.50 (55%) in r²SCAN+rVV10, 0.35 (39%) in optB88-vdW and 0.16 (18%) in RPBE. On average rev-vdW-DF2 put the 7 from the gas 0.56 eV (77%) too low, the 5 splittings on the surface 0.29 eV (31%) too low and the 3 recombinations 0.28 eV (22%) too high. In rev-vdW-DF2, 29 differences between them of over 0.2 eV (0.87 on average) were 58% off, and 86% had the right sign. So rev-vdW-DF2 missed our pass mark (0.2 eV and 25%, with differences under 50% off and 85% right in sign). RPBE met it. Trends between faces are barely tested. No measured case had a halogen, a precursor or a large ligand, or was on Mo or a silicide.", "In all 26 whole reactions that were checked against tabulated enthalpies (of metal halides, carbonyls and RuO₄), all four methods put the way from the gaseous precursor to the film too far uphill, by a mean 1.6 to 1.9 eV a molecule (47% to 57% of the mean size). Their spread doesn't show this error, and how it's shared among the steps is unknown.", "A random 162 steps were searched again on PET-MAD alone, about three times as hard and from another seed. In rev-vdW-DF2 its top was over 0.1 eV lower (about 14% of a typical barrier) in 24, and that much higher in 11. Only 10 of the lower ones were converged saddles that lead to the products, and those were at most 0.5 eV lower.", "As a test of the program alone, VASP made r²SCAN+rVV10 single points on the same structures for 1099 steps of smaller fragments without spin. Its barriers differed from our DFT code's by a mean 0.004 eV (0.6% of their mean size), and by at most 0.03."], "outcome": "The top is a saddle that was converged on DFT's forces, with a negative curvature along its mode. DFT relaxations from its two sides gave the structures before and after it. Those could stop at 0.05 eV/Å, so either may be a shelf and no true minimum.", "top_above_the_reactants_eV": {"r²SCAN+rVV10": 0.72, "optB88-vdW": 0.54, "RPBE": 0.52}, "reaction_energy_eV": {"rev-vdW-DF2": -0.36, "r²SCAN+rVV10": -0.44, "optB88-vdW": -0.3, "RPBE": -0.49, "range": "0.19 eV, 48% of their mean size (0.14 eV without RPBE)", "signs": "agree"}, "rates": {"about": "By transition-state theory, at kT/h over the highest in free energy of the top and the two sides, with no tunnelling, diffusion or count of equivalent paths. Where two fragments meet, a constant is per site, and is to be multiplied by both coverages. The adsorbate's atoms vibrate harmonically on a rigid slab, with imaginary modes and those under 50 cm⁻¹ raised to that, which understates the entropy of what is loosely bound.", "°C": [200, 300, 400], "forward": {"rev-vdW-DF2_zero_point_change_to_the_top_eV": -0.05, "rev-vdW-DF2_prefactor_over_the_top_at_300_°C_per_s": "3.3e+13", "log10_rate_constant_per_s": {"rev-vdW-DF2": [7.3, 8.4, 9.2], "r²SCAN+rVV10": [6.3, 7.7, 8.6], "optB88-vdW": [8.3, 9.3, 10.0], "RPBE": [8.4, 9.4, 10.1], "range": [2.1, 1.7, 1.5], "range_without_RPBE": [2.0, 1.6, 1.4]}}, "backward": {"rev-vdW-DF2_zero_point_change_to_the_top_eV": -0.02, "rev-vdW-DF2_prefactor_over_the_top_at_300_°C_per_s": "1.5e+12", "log10_rate_constant_per_s": {"rev-vdW-DF2": [1.8, 3.7, 5.0], "r²SCAN+rVV10": [0.1, 2.2, 3.7], "optB88-vdW": [3.4, 5.0, 6.1], "RPBE": [1.6, 3.5, 4.8], "range": [3.3, 2.8, 2.4], "range_without_RPBE": [3.3, 2.8, 2.4]}}}, "in_rev-vdW-DF2": {"apart": {"Pt(cyclo[CH2CH2CHCHCH2CHCHCH])(CH3)2*": "Pt to 3 Pt; C to 1 Pt (×4)", "Pt(CH3)2*": "Pt to 3 Pt", "cyclo[CH2CH2CHCHCH2CHCHCH]*": "C to 1 Pt (×5)"}, "along_the_path": {"before": {"eV_against_the_top_on_the_structures_mesh": -0.53, "parting_Pt1–C27_Å": 2.19, "bonded": "Pt to 3 Pt; C to 1 Pt (×3)"}, "top": {"eV_against_the_top_on_the_structures_mesh": 0.0, "parting_Pt1–C27_Å": 2.56, "bonded": "Pt to 3 Pt; C to 1 Pt (×3)"}, "after": {"eV_against_the_top_on_the_structures_mesh": -0.16, "parting_Pt1–C27_Å": 3.53, "bonded": "Pt to 3 Pt; C to 1 Pt (×3)"}}, "at_the_top": {"bonds_to_the_slab_Å": {"Pt1–Pt(s)": [2.61, 2.73, 2.74], "C12–Pt(s)": [2.14], "C17–Pt(s)": [2.19], "C19–Pt(s)": [2.26]}, "own_bonds_Å": {"Pt1–C2": 2.06, "Pt1–C6": 2.08, "C10–C12": 1.45, "C12–C14": 1.53, "C14–C17": 1.51, "C17–C19": 1.41, "C19–C21": 1.51, "C21–C24": 1.54, "C10–C27": 1.39, "C24–C27": 1.51}, "bader_charge_e": 0.41, "bader_charges_e": {"Pt1": 0.23, "C2": -0.08, "C6": -0.09, "C10": -0.02, "C12": -0.05, "C14": 0.05, "C17": -0.04, "C19": -0.05, "C21": 0.02, "C24": 0.05, "C27": -0.06}, "work_function_eV": {"clean": 5.94, "with_it": 4.73}, "d_band_centre_of_the_bonded_atoms_when_clean_eV": -2.17, "largest_move_of_a_slab_atom_Å": 0.31, "wavenumbers_cm-1": "78i 40 65 74 91 105 111 113 123 135 150 166 177 235 238 247 262 322 332 349 415 512 529 530 564 660 670 712 726 750 776 780 793 809 812 832 859 877 920 957 959 1006 1022 1035 1111 1142 1170 1193 1201 1217 1230 1245 1281 1310 1318 1345 1350 1369 1377 1382 1387 1393 1400 1410 1418 1458 1486 2531 2863 2895 2906 2918 2920 2920 2970 2991 3007 3010 3015 3023 3027 3031 3037 3063", "structure_Å": "Pt1 0.00 0.00 2.14; C2 -0.96 1.21 3.50; H3 -2.04 1.21 3.28; H4 -0.79 0.90 4.54; H5 -0.55 2.21 3.31; C6 -0.69 -1.54 3.36; H7 -0.46 -1.35 4.42; H8 -0.20 -2.46 3.01; H9 -1.78 -1.62 3.22; C10 2.76 1.04 2.84; H11 2.21 1.98 2.74; C12 4.10 1.08 2.28; H13 4.40 2.15 2.27; C14 5.26 0.28 2.86; H15 6.17 0.87 2.63; H16 5.18 0.28 3.97; C17 5.56 -1.13 2.43; H18 6.60 -1.41 2.60; C19 4.65 -2.22 2.40; H20 5.11 -3.20 2.50; C21 3.19 -2.20 2.79; H22 2.52 -1.95 1.92; H23 2.91 -3.25 3.02; C24 2.71 -1.29 3.94; H25 1.94 -1.85 4.49; H26 3.53 -1.14 4.67; C27 2.12 0.05 3.58; H28 1.36 0.42 4.28; Pt(s) -0.29 -1.69 0.00; Pt(s) -1.64 0.77 0.11; Pt(s) 1.19 0.83 -0.02; Pt(s) 3.94 0.85 0.16; Pt(s) 5.29 -1.64 0.31"}}, "notes": ["Whatever has over nine atoms other than H is in a wider cell than the rest. Each energy is taken against its own cell's clean slab."], "doubts": ["Some of these results are doubtful; see the notes after them."], "notes_on_the_results": {"doubts": ["Pt(cyclo[CH2CH2CHCHCH2CHCHCH])(CH3)2* has a ring that lies on the slab, and holds its Pt by only one carbon, so it's well on the way to splitting."]}, "run_times": ["a search for a fragment's poses with the learned potential PET-MAD (128 atoms): 2,743 s on 16 vCPUs (Intel Xeon).", "a search for a step's saddles with the learned potential PET-MAD (128 atoms): 1,730 s on 16 vCPUs (AMD EPYC).", "rev-vdW-DF2 search for a saddle and its ends in our DFT code, with the learned potential PET-MAD choosing the steps, 2 runs (128 atoms): 1,232 to 3,920 s each on 16 vCPUs (AMD EPYC).", "rev-vdW-DF2 relaxation of a slab in our DFT code (100 atoms): 124 s on 16 vCPUs (Intel Xeon).", "rev-vdW-DF2 single point on a slab in our DFT code, with a search for lower electronic states, 3 runs (100 to 128 atoms): 39 to 819 s each on 16 vCPUs (AMD EPYC).", "r²SCAN+rVV10 single point on a slab in our DFT code, with a search for lower electronic states, 2 runs (100 to 128 atoms): 258 to 279 s each on 16 vCPUs (AMD EPYC).", "optB88-vdW single point on a slab in our DFT code, with a search for lower electronic states, 2 runs (100 to 128 atoms): 83 to 126 s each on 16 vCPUs (AMD EPYC, Intel Xeon).", "RPBE single point on a slab in our DFT code, with a search for lower electronic states, 2 runs (100 to 128 atoms): 88 to 174 s each on 16 vCPUs (AMD EPYC, Intel Xeon).", "searches for saddles and their ends with a learned potential, and not DFT (128 atoms): 25 s on one shared H100.", "rev-vdW-DF2 force constants of an adsorbate by finite differences in our DFT code, 5 runs (128 atoms): 1,301 to 2,363 s each on 16 vCPUs (AMD EPYC, Intel Xeon)."]}